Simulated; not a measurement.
{"material": "AuGa₂ on c-BN(110)", "family": "contacts to nitride semiconductors", "design": {"semiconductor": "c-BN", "face": "(110)", "contact": "AuGa2"}, "name": "AuGa₂ on c-BN(110)", "semiconductor": "c-BN", "semiconductor_face": "(110)", "contact": "AuGa2", "contact_structure": "fluorite type", "contact_space_group": "Fm-3m", "spin": "none, so any magnetic order is left out", "terminating_element": null, "segregated_element": null, "method": "Periodic cells of alternating semiconductor and contact, each with two interfaces and its own orientation of the contact, which takes the strain. The learned potential PET-MAD chose each cell's endings and arrangement. Our DFT code then relaxed all but the semiconductor's middle in r²SCAN (PAW, 480 eV). A barrier joins r²SCAN's Fermi level to the bulk's HSE06 band edges through the electrostatic potential in that middle, with spin–orbit coupling in the valence edge. It and the interface energy are means of the cell's two interfaces. The interface energy is against the bulk semiconductor and the strained contact, whose strain energy is the learned potential's, at the chemical potentials given, which are in the middle of any range that is left free, and against the pure element for any added atoms. That with no reservoir has each cell at the potentials that favour it least, of those that the two crystals allow. A relaxation has settled once its forces are under 0.12 eV/Å and the next step promises under 0.03 eV, or once they are under 0.35 eV/Å and two steps have gained under 0.03 eV.", "check_against_measurements": {"summary": "This method failed its comparison with measurements on such contacts. Against published electron barriers of 13 contacts on GaN and AlN, it was 1.16 eV off (root mean square), though studies of n-type and p-type layers differ by more than that among themselves. Within one study, the difference between two contacts was 1.00 eV off, which is worse than the 0.42 eV of predicting none. AlGaN₂, BN, most compounds and interface energies are unchecked. That comparison came before the search was made to favour stoichiometric faces, and a rerun of most of its cases was still worse than predicting none. The calculated gaps of GaN and AlN are 3.15 and 5.61 eV, against a measured 3.43 (Liu et al., MRS Proceedings) and 6.02 (Physical Review B 82, 075208, 2010). So these values are this method's, and aren't known to be a real contact's.", "properties": {}}, "notes": ["with one cell, the barrier is that of the arrangement found, and another search could give a different one", "every interface is clean and at 0 K; the search lets the outer 3 to 4 Å of each crystal mix, which for a reactive metal can take up most or all of the contact, as that may be only 11 Å thick", "the search is short and can miss the lowest arrangement, and the barriers have no image lowering or band bending", "the k-mesh is shifted to leave out the zone's centre, so states at a band's very edge aren't sampled; a negative barrier means that the Fermi level lies in the band, and its size is rough", "VASP supplied the band edges' small steps from the k-mesh to the true extrema, and the spin–orbit shift", "in choosing the cells, any more or less N than a stoichiometric face has was priced at whichever end of the semiconductor's range of chemical potentials favours it least"], "electron_barrier_eV": 2.36, "hole_barrier_eV": 3.42, "hse06_band_gap_eV": 5.78, "interface_energy_J_per_m2": 3.65, "interface_energy_with_no_reservoir_J_per_m2": 3.74, "values_are": "means over the cells", "cells_without_a_result": 0, "barrier_standard_error_eV": 0.27, "barrier_standard_error_is": "from the 0.27 eV by which such a contact's cells usually scatter", "chemical_potentials_against_the_elements_eV": {"B": -1.32, "N": -1.32, "Au": -0.34, "Ga": -0.17}, "cells": [{"contact_face": "(110)", "contact_strains_percent": [2.6, 2.6], "area_angstrom2": 27.7, "formula": "Au7B45Ga12N45", "electron_barrier_eV": 2.36, "hole_barrier_eV": 3.42, "interface_energy_J_per_m2": 3.65, "k_mesh": [6, 4, 1], "largest_force_eV_per_angstrom": 0.186, "relaxation_settled": true, "thickest_mixed_layer_angstrom": 0.0, "contact_atoms": 19, "contact_atoms_over_3.6_angstrom_from_the_semiconductors": 15, "structure_from_the_learned_potential": {"lattice_angstrom": [[2.555, 3.613, 0.0], [-5.11, 3.613, 0.0], [-2.545, 0.026, 34.065]], "species": ["Ga", "Au", "Ga", "Au", "Ga", "N", "B", "N", "N", "B", "B", "N", "B", "N", "B", "N", "B", "N", "N", "B", "N", "B", "B", "N", "N", "B", "B", "N", "B", "N", "N", "N", "B", "B", "B", "N", "N", "N", "B", "B", "B", "N", "N", "N", "B", "B", "B", "N", "N", "N", "B", "B", "B", "N", "N", "N", "B", "B", "B", "N", "N", "N", "B", "B", "B", "N", "B", "B", "B", "N", "N", "B", "N", "N", "N", "B", "B", "B", "B", "N", "B", "N", "N", "B", "N", "N", "B", "B", "N", "B", "B", "N", "N", "B", "N", "Ga", "Au", "Ga", "Au", "Ga", "Au", "Ga", "Ga", "Au", "Ga", "Ga", "Au", "Ga", "Ga"], "cartesian_positions_angstrom": [[-0.067, 4.592, -12.271], [-0.128, 1.863, -12.239], [-2.714, 6.466, -12.194], [-1.54, 5.351, -10.372], [-0.088, 2.064, -9.76], [-1.227, 0.844, -8.326], [0.016, 3.622, -8.308], [-1.293, 4.457, -8.315], [-3.856, 4.429, -8.322], [-2.564, 3.772, -8.087], [0.001, 0.122, -8.04], [-2.551, 2.666, -7.085], [-1.268, 5.392, -7.046], [-2.561, 6.263, -7.044], [-1.26, 1.787, -7.035], [0.012, 2.677, -7.019], [1.264, 1.788, -7.004], [-1.273, 4.497, -5.759], [-1.278, 0.887, -5.751], [0.004, 3.596, -5.736], [-3.833, 4.49, -5.741], [-2.548, 3.604, -5.726], [-0.006, -0.008, -5.705], [0.001, 2.707, -4.47], [-2.553, 2.707, -4.48], [-1.274, 5.413, -4.467], [-1.274, 1.803, -4.463], [-2.557, 6.315, -4.47], [1.274, 1.802, -4.453], [-1.278, 4.517, -3.194], [-3.832, 4.517, -3.194], [-1.278, 0.903, -3.194], [-2.555, 3.613, -3.194], [-5.11, 3.613, -3.194], [0.0, 3.613, -3.194], [-2.555, 2.71, -1.916], [-2.555, 6.323, -1.916], [0.0, 2.71, -1.916], [-1.278, 5.42, -1.916], [1.278, 1.807, -1.916], [-1.278, 1.807, -1.916], [-1.278, 4.517, -0.639], [-3.832, 4.517, -0.639], [-1.278, 0.903, -0.639], [-2.555, 3.613, -0.639], [0.0, 0.0, -0.639], [0.0, 3.613, -0.639], [-2.555, 2.71, 0.639], [-2.555, 6.323, 0.639], [0.0, 2.71, 0.639], [-1.278, 5.42, 0.639], [-3.832, 5.42, 0.639], [-1.278, 1.807, 0.639], [-1.278, 4.517, 1.916], [-3.832, 4.517, 1.916], [-1.278, 0.903, 1.916], [-2.555, 3.613, 1.916], [-5.11, 3.613, 1.916], [0.0, 3.613, 1.916], [-2.555, 2.71, 3.194], [-2.555, 6.323, 3.194], [0.0, 2.71, 3.194], [-1.278, 5.42, 3.194], [1.278, 1.807, 3.194], [-1.278, 1.807, 3.194], [-1.276, 0.901, 4.47], [0.001, -0.003, 4.461], [0.005, 3.61, 4.454], [-2.554, 3.61, 4.46], [-3.833, 4.513, 4.473], [-1.274, 4.508, 4.467], [-1.279, 1.805, 5.728], [0.001, 2.7, 5.742], [-2.552, 6.311, 5.754], [-2.558, 2.699, 5.74], [1.281, 1.798, 5.741], [-1.275, 5.409, 5.733], [0.001, 3.607, 6.977], [0.008, -0.004, 6.99], [1.28, 4.497, 7.017], [-2.55, 3.597, 7.005], [-1.275, 4.502, 7.026], [-3.826, 4.502, 7.034], [-1.296, 1.805, 8.274], [-2.548, 2.691, 8.292], [-0.009, 2.659, 8.315], [-1.261, 5.41, 8.314], [1.28, 1.785, 8.322], [-2.558, 6.286, 8.35], [-0.005, 3.739, 9.31], [-0.006, 0.166, 9.353], [-3.843, 4.46, 9.586], [1.252, 4.429, 9.583], [-2.539, 3.626, 9.58], [-1.231, 4.461, 9.604], [-2.64, 2.073, 11.024], [1.012, 1.746, 11.64], [-0.156, 2.867, 13.458], [-0.125, 5.488, 13.504], [-2.616, 4.607, 13.532], [1.189, 1.979, 15.637], [-3.977, 2.915, 15.562], [-1.296, 1.02, 15.559], [-2.638, 1.972, 17.661], [-0.175, 2.942, 17.662], [-2.554, 4.62, 17.665], [1.186, 1.981, 19.69], [-3.976, 2.916, 19.764], [-1.299, 1.025, 19.768]]}, "structure_relaxed_in_r2scan": {"lattice_angstrom": [[2.555, 3.613, 0.0], [-5.11, 3.613, 0.0], [-2.527, -0.016, 33.959]], "species": ["Ga", "Au", "Ga", "Au", "Ga", "N", "B", "N", "N", "B", "B", "N", "B", "N", "B", "N", "B", "N", "N", "B", "N", "B", "B", "N", "N", "B", "B", "N", "B", "N", "N", "N", "B", "B", "B", "N", "N", "N", "B", "B", "B", "N", "N", "N", "B", "B", "B", "N", "N", "N", "B", "B", "B", "N", "N", "N", "B", "B", "B", "N", "N", "N", "B", "B", "B", "N", "B", "B", "B", "N", "N", "B", "N", "N", "N", "B", "B", "B", "B", "N", "B", "N", "N", "B", "N", "N", "B", "B", "N", "B", "B", "N", "N", "B", "N", "Ga", "Au", "Ga", "Au", "Ga", "Au", "Ga", "Ga", "Au", "Ga", "Ga", "Au", "Ga", "Ga"], "cartesian_positions_angstrom": [[-0.154, 4.659, -12.317], [-0.26, 1.936, -12.277], [-2.861, 6.532, -12.282], [-1.673, 5.474, -10.409], [-0.103, 2.196, -9.859], [-1.233, 0.87, -8.314], [0.008, 3.651, -8.334], [-1.302, 4.487, -8.305], [-3.85, 4.474, -8.28], [-2.565, 3.805, -8.084], [0.002, 0.153, -8.072], [-2.554, 2.7, -7.06], [-1.271, 5.421, -7.065], [-2.555, 6.306, -7.033], [-1.264, 1.814, -7.061], [0.003, 2.712, -7.023], [1.262, 1.833, -7.028], [-1.275, 4.523, -5.747], [-1.278, 0.902, -5.748], [-0.001, 3.611, -5.755], [-3.826, 4.518, -5.736], [-2.547, 3.622, -5.727], [0.001, 0.012, -5.723], [0.002, 2.71, -4.467], [-2.551, 2.706, -4.473], [-1.276, 5.421, -4.472], [-1.272, 1.804, -4.476], [-2.555, 6.324, -4.47], [1.277, 1.809, -4.465], [-1.278, 4.517, -3.194], [-3.832, 4.517, -3.194], [-1.278, 0.903, -3.194], [-2.555, 3.613, -3.194], [-5.11, 3.613, -3.194], [0.0, 3.613, -3.194], [-2.555, 2.71, -1.916], [-2.555, 6.323, -1.916], [0.0, 2.71, -1.916], [-1.278, 5.42, -1.916], [1.278, 1.807, -1.916], [-1.278, 1.807, -1.916], [-1.278, 4.517, -0.639], [-3.832, 4.517, -0.639], [-1.278, 0.903, -0.639], [-2.555, 3.613, -0.639], [0.0, 0.0, -0.639], [0.0, 3.613, -0.639], [-2.555, 2.71, 0.639], [-2.555, 6.323, 0.639], [0.0, 2.71, 0.639], [-1.278, 5.42, 0.639], [-3.832, 5.42, 0.639], [-1.278, 1.807, 0.639], [-1.278, 4.517, 1.916], [-3.832, 4.517, 1.916], [-1.278, 0.903, 1.916], [-2.555, 3.613, 1.916], [-5.11, 3.613, 1.916], [0.0, 3.613, 1.916], [-2.555, 2.71, 3.194], [-2.555, 6.323, 3.194], [0.0, 2.71, 3.194], [-1.278, 5.42, 3.194], [1.278, 1.807, 3.194], [-1.278, 1.807, 3.194], [-1.277, 0.901, 4.466], [0.002, 0.001, 4.469], [-0.001, 3.614, 4.466], [-2.555, 3.613, 4.47], [-3.832, 4.517, 4.472], [-1.278, 4.516, 4.47], [-1.283, 1.806, 5.74], [-0.002, 2.706, 5.741], [-2.551, 6.322, 5.751], [-2.555, 2.713, 5.744], [1.28, 1.808, 5.749], [-1.273, 5.419, 5.752], [-0.003, 3.619, 6.996], [0.003, 0.013, 7.004], [1.275, 4.517, 7.014], [-2.556, 3.613, 7.033], [-1.277, 4.516, 7.023], [-3.831, 4.522, 7.025], [-1.292, 1.832, 8.306], [-2.552, 2.711, 8.297], [0.003, 2.688, 8.306], [-1.261, 5.423, 8.339], [1.286, 1.803, 8.345], [-2.552, 6.309, 8.332], [0.002, 3.761, 9.346], [-0.008, 0.186, 9.358], [-3.853, 4.478, 9.582], [1.262, 4.467, 9.554], [-2.545, 3.642, 9.613], [-1.233, 4.478, 9.591], [-2.652, 2.186, 11.136], [0.892, 1.851, 11.686], [-0.287, 2.908, 13.565], [-0.241, 5.539, 13.556], [-2.691, 4.647, 13.591], [1.121, 2.041, 15.654], [-4.087, 3.022, 15.59], [-1.33, 1.05, 15.562], [-2.66, 2.08, 17.62], [-0.265, 3.089, 17.621], [-2.538, 4.677, 17.618], [1.122, 2.035, 19.584], [-4.085, 3.017, 19.652], [-1.327, 1.044, 19.675]]}}], "notes_on_the_results": {"notes": ["the search could add or remove atoms at the chemical potentials given, as if from a reservoir, and the interface energy includes what that gained; had the two crystals been their only source, with pure elements left over, the same cells would give 3.74 J/m², or less if those elements reacted in turn"]}, "run_times": ["structure search with the learned potential PET-MAD (109 atoms): 768 s on 16 vCPUs (AMD EPYC).", "r²SCAN relaxation in our DFT code (109 atoms): 221 s on 16 vCPUs (AMD EPYC).", "r²SCAN single point in our DFT code (109 atoms): 177 s on 16 vCPUs (AMD EPYC)."]}